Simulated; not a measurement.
{"formula": "Eu2Os2Si2B", "space_group": "C2/m", "property": "Bader charges", "method": {"name": "r²SCAN, with Bader's analysis of the density", "program": "our DFT code", "known_error": "In our tests on over 100 crystals, our DFT code's and VASP's mean charges of an element differed by 0.01 e in the median, and by about 0.3 e at most, in perchlorates, where our DFT code's match a calculation with all the electrons."}, "notes": ["A Bader charge is not an oxidation state: in a salt it's usually smaller, and in an alloy it also counts how the atoms share the space.", "Our own script averages the atoms' charges, and gives any maximum of the density on a bond between two like atoms of a non-metal or metalloid to those atoms.", "Electrons between the atoms, as in an electride, count as an atom's unless the density has a maximum there.", "The values leave out spin–orbit coupling.", "The remaining notes are on the crystal's structure and ground state.", "r²SCAN puts Eu's filled 4f levels too high, which narrows the gap of a compound of divalent Eu or closes it, and its volume can be 5% too small. It also binds trivalent Eu too weakly, by about 0.6 eV for each Eu atom beyond its usual error, in our test against measurement.", "r²SCAN can choose the wrong magnetic order in a metal."], "caution": "The crystal's structure or ground state is in some doubt; see the notes after the results.", "structure": {"cell": {"a": 11.24, "b": 4.21, "c": 7.29, "beta": 130.44}, "sites": [["Eu", "4i", 0.4304, 0, 0.1701], ["Os", "4i", 0.2091, 0, 0.3228], ["Si", "4i", 0.1673, 0, 0.6061], ["B", "2a", 0, 0, 0]], "relaxed_in": "r²SCAN", "starting_structure": "a guess, made by putting other elements into another crystal's structure, and relaxing or resizing it with learned potentials"}, "values": {"mean_charges_e": {"Eu": 1.41, "Os": -1.45, "Si": 0.18, "B": -0.28}, "mean_basin_volumes_Å3": {"Eu": 18.9, "Os": 23.7, "Si": 17.4, "B": 11.3}}, "ground_state": {"method": "r²SCAN", "program": "our DFT code", "energy_above_hull_meV_per_atom": 0, "magnetic_order": "antiferromagnetic", "kind_of_order_is_decided_in_this_method": false}, "notes_on_the_results": {"notes": ["The remaining notes are on the crystal's structure and ground state.", "The magnetic order is undecided, since the lowest states are too close to rank with confidence.", "Spin–orbit coupling takes the ground state's density of states at the Fermi level from 0.93 to 1.15 per eV per atom. So large a change may come from a sharp peak, and is then unreliable."]}, "run_times": {"this_property": ["Our DFT code, r²SCAN single point with Bader charges (14 atoms, 360 k-points, spin-polarised): 32 s on 16 vCPUs (AMD EPYC)."]}}